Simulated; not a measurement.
{"formula": "C15H15ClCuN3", "space_group": "Cmc2_1", "property": "band gap", "method": {"name": "HSE06, without phonons or spin–orbit coupling, but for the values that name the coupling", "program": "dft", "known_error": ""}, "notes": ["Coordinates of k are in the reciprocal axes of the conventional cell.", "The remaining notes are on the crystal's structure and ground state.", "r²SCAN binds monovalent Cu in halides too weakly against divalent Cu and the metal, by 0.3 to 0.5 eV for each Cu atom in our tests against measurement. So it makes the real CuCl, CuBr and CuI unstable, and halides with less Cu too stable."], "values": {"band_gap_eV": 3.32, "gap_type": "direct", "valence_top_at": "zone-boundary point k = (1, 0, 0)", "conduction_bottom_at": "zone-boundary point k = (1, 0, 0)", "least_direct_gap_eV": 3.32, "band_gap_with_spin_orbit_eV": 3.27}, "structure": {"cell": {"a": 13.936, "b": 9.708, "c": 11.438}, "sites": [["N", "4a", 0, 0.2167, 0], ["N", "8b", 0.1207, 0.0283, 0.3598], ["H", "4a", 0, 0.0692, 0.1312], ["H", "4a", 0, 0.2376, 0.2932], ["H", "4a", 0, 0.377, 0.8833], ["H", "4a", 0, 0.4384, 0.5374], ["H", "4a", 0, 0.4915, 0.2451], ["H", "8b", 0.0937, 0.1292, 0.5164], ["H", "8b", 0.1597, 0.0594, 0.7031], ["H", "8b", 0.1466, 0.2548, 0.839], ["H", "8b", 0.1883, 0.4241, 0.684], ["H", "8b", 0.2418, 0.2701, 0.5107], ["Cu", "4a", 0, 0.0777, 0.8726], ["C", "4a", 0, 0.1791, 0.1133], ["C", "4a", 0, 0.2741, 0.2039], ["C", "4a", 0, 0.3523, 0.9757], ["C", "4a", 0, 0.4136, 0.1775], ["C", "4a", 0, 0.4534, 0.0608], ["C", "8b", 0.144, 0.1192, 0.4442], ["C", "8b", 0.1811, 0.0151, 0.2688], ["C", "8b", 0.2116, 0.3154, 0.8458], ["C", "8b", 0.2266, 0.1985, 0.4403], ["C", "8b", 0.235, 0.4093, 0.7587], ["Cl", "4a", 0, 0.2139, 0.6948]], "relaxed_in": "r²SCAN+rVV10", "starting_structure": "a measured one from the Crystallography Open Database"}, "ground_state": {"method": "r²SCAN+rVV10", "program": "dft", "energy_above_hull_meV_per_atom": 208, "band_gap_eV": 2.08, "magnetic_order": "none"}, "notes_on_the_results": {"notes": ["The valence bands are as high at the zone-boundary point k = (0.5, 0.5, 0), to within 0.01 eV.", "The gap with spin–orbit coupling is HSE06's, less the 0.05 eV that the coupling takes from the gap in r²SCAN on this structure.", "The remaining notes are on the crystal's structure and ground state.", "Its volume ends 6% smaller than in the measured structure from which it began. The calculation leaves out thermal and zero-point expansion."]}, "run_times": {"this_property": ["HSE06 single point with band energies (70 atoms, 16 k-points, bands at 4 k-points): 60 s on 32 vCPUs (Intel Xeon).", "r²SCAN single point, 2 runs (70 atoms): 17 s (16 k-points) and 26 s (48 k-points) on 16 vCPUs (Intel Xeon).", "r²SCAN single point with band energies, 2 runs (70 atoms, 16 k-points): 43 s (bands at 17 k-points) and 1.9 min (bands at 40 k-points) on 16 vCPUs (Intel Xeon).", "r²SCAN+SOC single point with band energies (70 atoms, 16 k-points, with a search for the band edges over many further k-points): 5.4 min on 16 vCPUs (Intel Xeon).", "Together these used 2.8 vCPU-hours.", "Of these, the runs added for a study of the band edges with spin–orbit coupling (methods run: r²SCAN, r²SCAN+SOC) used 2.3 vCPU-hours.", "A calculation may also rest on runs that weren't added for it."]}}